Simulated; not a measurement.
{"formula": "C12H14N4", "space_group": "P-1", "property": "electric field gradients and quadrupole couplings", "method": {"name": "r²SCAN+rVV10", "program": "dft", "known_error": "In our tests on 74 crystals, 83 quadrupole couplings of various elements lay typically 10% from the measured ones, and within 25% four times in five, though small ones can be far off."}, "notes": ["The gradients are for atoms at rest. Vzz is the tensor's principal value of largest size. A coupling is the size of eQVzz/h, for the isotope's tabulated quadrupole moment Q (Stone, IAEA, INDC(NDS)-0833, 2021). A site's number counts its element's sites in the structure's order.", "Our tests had no ²H, and no ¹⁴N in a molecule. Where water or a CH₃, NH₃ or NH₄ group turns, a measured coupling is an average, and can be far smaller.", "The remaining notes are on the crystal's structure and ground state.", "In a crystal of molecules, the gap in r²SCAN+rVV10 was typically 35 to 45% narrower than by G₀W₀ in our tests."], "caution": "Some of these results are doubtful; see the notes after them.", "values": {"sites": {"C1": {"Vzz_1e21_V_per_m2": 2.94, "asymmetry": 0.15}, "C2": {"Vzz_1e21_V_per_m2": 3.15, "asymmetry": 0.1}, "C3": {"Vzz_1e21_V_per_m2": 2.47, "asymmetry": 0.55}, "C4": {"Vzz_1e21_V_per_m2": 2.04, "asymmetry": 0.35}, "C5": {"Vzz_1e21_V_per_m2": 2.73, "asymmetry": 0.3}, "C6": {"Vzz_1e21_V_per_m2": 2.84, "asymmetry": 0.79}, "H1": {"Vzz_1e21_V_per_m2": 2.87, "asymmetry": 0.05, "isotope": "2H", "quadrupole_coupling_size_MHz": 0.199, "highest_NQR_line_MHz": 0.152}, "H2": {"Vzz_1e21_V_per_m2": 2.68, "asymmetry": 0.04, "isotope": "2H", "quadrupole_coupling_size_MHz": 0.185, "highest_NQR_line_MHz": 0.141}, "H3": {"Vzz_1e21_V_per_m2": 2.68, "asymmetry": 0.05, "isotope": "2H", "quadrupole_coupling_size_MHz": 0.185, "highest_NQR_line_MHz": 0.141}, "H4": {"Vzz_1e21_V_per_m2": 2.67, "asymmetry": 0.04, "isotope": "2H", "quadrupole_coupling_size_MHz": 0.185, "highest_NQR_line_MHz": 0.14}, "H5": {"Vzz_1e21_V_per_m2": 2.68, "asymmetry": 0.05, "isotope": "2H", "quadrupole_coupling_size_MHz": 0.185, "highest_NQR_line_MHz": 0.141}, "H6": {"Vzz_1e21_V_per_m2": 2.93, "asymmetry": 0.03, "isotope": "2H", "quadrupole_coupling_size_MHz": 0.202, "highest_NQR_line_MHz": 0.153}, "H7": {"Vzz_1e21_V_per_m2": 2.86, "asymmetry": 0.2, "isotope": "2H", "quadrupole_coupling_size_MHz": 0.198, "highest_NQR_line_MHz": 0.158}, "N1": {"Vzz_1e21_V_per_m2": -5.7, "asymmetry": 0.9, "Vzz_axis": "at 46° to its shortest bond (to C)", "isotope": "14N", "quadrupole_coupling_size_MHz": 2.82, "highest_NQR_line_MHz": 2.75}, "N2": {"Vzz_1e21_V_per_m2": -8.53, "asymmetry": 0.36, "Vzz_axis": "at 77° to the line to its nearest atom, an H", "isotope": "14N", "quadrupole_coupling_size_MHz": 4.22, "highest_NQR_line_MHz": 3.54}}}, "structure": {"cell": {"a": 4.797, "b": 5.087, "c": 10.033, "alpha": 105.15, "beta": 93.02, "gamma": 93.26}, "sites": [["C", "2i", 0.0292, 0.3601, 0.1009], ["C", "2i", 0.1778, 0.7276, 0.0054], ["C", "2i", 0.2093, 0.5899, 0.108], ["C", "2i", 0.2409, 0.0542, 0.6313], ["C", "2i", 0.259, 0.34, 0.6035], ["C", "2i", 0.4281, 0.6873, 0.2211], ["H", "2i", 0.0485, 0.249, 0.1791], ["H", "2i", 0.0314, -0.0034, 0.6575], ["H", "2i", 0.0696, 0.4466, 0.6299], ["H", "2i", 0.2908, 0.8945, 0.5407], ["H", "2i", 0.2947, 0.3329, 0.496], ["H", "2i", 0.3172, 0.9041, 0.0089], ["H", "2i", 0.4929, 0.3144, 0.2647], ["N", "2i", 0.4457, 0.07, 0.748], ["N", "2i", 0.5003, 0.5228, 0.3036]], "relaxed_in": "r²SCAN+rVV10", "starting_structure": "a measured one from the Crystallography Open Database"}, "ground_state": {"method": "r²SCAN+rVV10", "program": "dft", "energy_above_hull_meV_per_atom": 167, "magnetic_order": "none"}, "notes_on_the_results": {"notes": ["By Löwdin's projections, N1's p orbital along the axis of Vzz holds 1.53 electrons, and the two across it 1.22 each on average; N2's p orbital along the axis of Vzz holds 1.65 electrons, and the two across it 1.22 each on average. These counts move charge from anions to cations, so they compare only between sites with like neighbours, and to about 0.03 electron. In our tests such counts followed large changes of a gradient, but not always those of about 10%.", "Where the asymmetry is near 1, Vzz's sign and axis say little."]}, "run_times": {"this_property": ["r²SCAN+rVV10 single point with electric field gradients (30 atoms, 168 k-points): 13 s on 16 vCPUs (AMD EPYC).", "r²SCAN+rVV10 single point (30 atoms, 168 k-points): 19 s on 16 vCPUs (AMD EPYC).", "Together these used 8.5 vCPU-minutes."]}}